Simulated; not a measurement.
{"formula": "Cs3Ho2TmTe6", "space_group": "C2/m", "property": "effective masses", "method": {"name": "r²SCAN+rVV10 without spin–orbit coupling or phonons, as the bare bands' conductivity masses, averaged over each edge's carriers at 300 K", "program": "Our DFT code and BoltzTraP2 26.3.1", "known_error": "We have no test with 4f electrons in the core, and in our tests against HSE06 with spin–orbit coupling, r²SCAN's mean masses were 8% off for the electrons of 12 semiconductors and 13% off for the holes of nine, which were mostly too light."}, "notes": ["A carrier's mass is the harmonic mean over directions.", "The distance to the next band is the least at one k-point, among the states within 0.1 eV of the edge.", "Spin–orbit coupling on its heavy atoms can change the masses markedly.", "Real 4f levels, which are left out, can lie within the gap, and then take the place of a band edge.", "Spin–orbit coupling splits a degenerate valence top, and can make the holes' density-of-states mass lighter.", "Coordinates of k are in the reciprocal axes of the conventional cell.", "The remaining notes are on the crystal's structure and ground state.", "Ho and Tm are calculated as trivalent, with their 4f electrons held in the core, so those moments and levels are left out. Their PAW files are pslibrary's, regenerated with an added f projector that was set by agreement with VASP.", "Tm's empty 4f level may really lie below the conduction band, and narrow the gap.", "The gap in r²SCAN+rVV10 is typically 20 to 30% too narrow, by our tests.", "With spin–orbit coupling a gap in r²SCAN+rVV10 is usually too narrow, so it needn't be nearer the real one than the gap without.", "The ground state's values with spin–orbit coupling are our DFT code's without it, plus the changes that VASP finds in r²SCAN, since our DFT code can't add it with our PAW files that hold 4f electrons in the core."], "caution": "The crystal's structure or ground state is in some doubt; see the notes after the results.", "values": {"electron_mass_mₑ": 0.44, "electron_masses_by_direction_mₑ": {"along b": 0.39, "along a": 0.39, "normal to the ab plane": 0.58}, "electron_density_of_states_mass_mₑ": 1.2, "effective_density_of_conduction_states_at_300_K_per_cm3": 3.1e+19, "conduction_bottom_at": "zone-boundary point k = (0.5, 0.5, −0.5)", "distance_to_the_next_conduction_band_eV": 0.3, "hole_mass_mₑ": 0.52, "hole_masses_by_direction_mₑ": {"along b": 0.37, "along a": 0.37, "normal to the ab plane": 2.8}, "hole_density_of_states_mass_mₑ": 1.1, "effective_density_of_valence_states_at_300_K_per_cm3": 2.8e+19, "valence_top_at": "Γ", "distance_to_the_next_valence_band_eV": 0.0}, "structure": {"cell": {"a": 7.73, "b": 13.389, "c": 9.215, "beta": 106.24}, "sites": [["Cs", "2a", 0, 0, 0], ["Cs", "4g", 0, 0.3325, 0], ["Ho", "4h", 0, 0.1666, 0.5], ["Tm", "2d", 0, 0.5, 0.5], ["Te", "4i", 0.232, 0, 0.6901], ["Te", "8j", 0.2289, 0.3343, 0.6897]], "relaxed_in": "r²SCAN+rVV10", "starting_structure": "a calculated one from the Alexandria database"}, "ground_state": {"method": "r²SCAN+rVV10", "program": "our DFT code", "energy_above_hull_meV_per_atom": 1, "magnetic_order_without_4f_moments": "none"}, "notes_on_the_results": {"notes": ["Two bands meet at the valence top, to within 5 meV.", "The remaining notes are on the crystal's structure and ground state.", "The ground state's band edges weren't searched for again with spin–orbit coupling, so its gap with that may be too wide."]}, "run_times": {"this_property": ["Our DFT code, r²SCAN+rVV10 single point with band energies, 6 runs (12 atoms, 3×3×3 k-mesh): from 10 s (bands at 38 k-points) to 39 s (bands at 269 k-points) on 16 vCPUs, summing to 2.8 min.", "BoltzTraP2, band interpolation and Boltzmann transport (12 atoms, 6 bands, 785 irreducible k-points): 15 s on 4 vCPUs (AMD EPYC).", "Together these used 46 vCPU-minutes."]}}